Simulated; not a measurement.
{"formula": "TaNbPt2", "space_group": "Cmmm", "property": "Bader charges", "method": {"name": "r²SCAN, with Bader's analysis of the density", "program": "our DFT code", "known_error": "In our tests on over 100 crystals, our DFT code's and VASP's mean charges of an element differed by 0.01 e in the median, and by about 0.3 e at most, in perchlorates, where our DFT code's match a calculation with all the electrons."}, "notes": ["A Bader charge is not an oxidation state: in a salt it's usually smaller, and in an alloy it also counts how the atoms share the space.", "Our own script averages the atoms' charges, and gives any maximum of the density on a bond between two like atoms of a non-metal or metalloid to those atoms.", "Electrons between the atoms, as in an electride, count as an atom's unless the density has a maximum there.", "The values leave out spin–orbit coupling."], "structure": {"cell": {"a": 5.609, "b": 8.213, "c": 2.803}, "sites": [["Ta", "2a", 0, 0, 0], ["Nb", "2b", 0.5, 0, 0], ["Pt", "4f", 0.25, 0.25, 0.5]], "relaxed_in": "r²SCAN", "starting_structure": "a calculated one from the Alexandria database"}, "values": {"mean_charges_e": {"Ta": 1.18, "Nb": 1.12, "Pt": -1.15}, "mean_basin_volumes_Å3": {"Ta": 13.5, "Nb": 13.2, "Pt": 18.9}}, "ground_state": {"method": "r²SCAN", "program": "our DFT code", "energy_above_hull_meV_per_atom": 8, "magnetic_order": "none"}, "run_times": {"this_property": ["Our DFT code, r²SCAN single point with Bader charges (4 atoms, 3,072 k-points): 33 s on 4 vCPUs (AMD EPYC)."]}}